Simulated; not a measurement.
{"formula": "MnAl2", "space_group": "Cmcm", "property": "optical response and colour of a metal", "method": {"name": "r²SCAN", "program": "dft", "known_error": "In our tests on 21 metals, its reflectance near 633 nm missed the measured one by 4 percentage points in the median, but by 19 to 28 in copper, TiN and AuAl₂, and in an earlier test by 38 in VN."}, "notes": ["The spectrum is that of independent particles, without local fields or spin–orbit coupling. The free electrons' damping isn't calculated, but taken as 0.1 eV. The transitions between bands are smeared by 0.1 eV, and their lifetimes, which would smooth peaks and dips, are left out.", "A reflectance is a flat surface's at normal incidence, and the colour is that of its mirror reflection in daylight. They and ε are means over polarisations. The film is free-standing and has that mean ε, and the sunlight is AM1.5G. The sphere is far smaller than the wavelength, and a value for a range is a mean over photon energy.", "These are the figures of the magnetic order that is given, and can change much with that order. The plasma energy and colour can be far off if the moments are false.", "The lowest plasmon is taken as the first energy at which ε₁ rises through zero with an ε₂ under 2, or under 5 if that zero is sharp. The strongest peak of energy loss can lie far higher. Over 8 eV ε₁ often grazes zero, so the plasmon can be many eV wide, and another zero could have counted. Its energy hasn't been tested against measurement.", "The remaining notes are on the crystal's structure and ground state.", "r²SCAN can give a metal moments that are too large, or that the real one lacks, and can choose the wrong order."], "values": {"unscreened_plasma_energy_of_free_electrons_eV": 3.48, "least_unscreened_plasma_energy_over_polarisations_eV": 2.16, "polarisation_of_plasmon_and_onset": "along c", "lowest_plasmon_eV": 17.45, "interband_onset_eV": null, "reflectance_percent": {"450 nm": 56, "550 nm": 55, "633 nm": 60, "650 nm": 60}, "permittivity_at_633_nm": {"ε1": -1.9, "ε2": 27}, "interband_ε2": {"0.5 eV": 50, "0.75 eV": 44, "1 eV": 38, "1.25 eV": 39, "1.5 eV": 36, "2 eV": 26, "3 eV": 18, "5 eV": 13}, "plasmonic_quality_−ε1/ε2_at_633_nm": 0.07, "colour_CIELAB": {"L*": 80, "a*": 3, "b*": 0, "C*": 3}, "sunlight_absorbed_by_an_opaque_piece_percent": 40, "daylight_through_a_10_nm_film_percent": 19, "width_of_hyperbolic_range_eV": 0.0, "absorption_of_a_small_sphere_in_water_um2_per_um3": {"400 to 700 nm": 12, "700 to 1350 nm": 3.6}, "mean_interband_ε2_from_800_to_2500_nm": 41}, "structure": {"cell": {"a": 3.745, "b": 12.027, "c": 3.76}, "sites": [["Mn", "4c", 0, 0.089, 0.25], ["Al", "4c", 0, 0.4238, 0.25], ["Al", "4c", 0, 0.7497, 0.25]], "relaxed_in": "r²SCAN", "starting_structure": "a calculated one from the Alexandria database"}, "ground_state": {"method": "r²SCAN", "program": "dft", "energy_above_hull_meV_per_atom": 0, "magnetic_order": "antiferromagnetic"}, "notes_on_the_results": {"notes": ["The free electrons' plasma energy is 3.48 eV (3.7 along a, 2.2 along b and 4.2 along c). The plasmon is given for light polarised along c, where the crystal conducts best. That polarisation's ε₁ first rises through zero at 0.77 eV, but with an ε₂ of 44 that is too damped to count as a plasmon. The lowest zero that is sharp, or has little loss, is the plasmon at 17.45 eV.", "For light polarised along c, the ε₂ of the transitions between bands is already over 1 at 0.3 eV, the lowest energy that is looked at, so no onset is given. A clear window, in which it stays under 1 just above the plasmon, is looked for only where the plasmon lies under 5 eV.", "At 633 nm, depending on the polarisation, it reflects 60% along a, 61% along b and 58% along c, a contrast of 3 points.", "The absorption of a small sphere of it in water has no strong, clear peak between 0.5 and 5 eV, but rises to 42 μm² per μm³ by 5 eV. The sphere's plasmon needs ε₁ near −3.5 and a small ε₂.", "From 3.48 eV to 4.56 eV, ε₁ is negative for one polarisation and positive for another, and that is the widest of several such stretches. But to count as hyperbolic it has to be larger in size than ε₂ in both, and no such range is 0.05 eV wide. Within that stretch it comes nearest at 3.70 eV, where ε is −0.71 + 15i along a, 2.2 + 13i along b and −1.9 + 12i along c."]}, "run_times": {"this_property": ["r²SCAN single point with independent-particle optics (12 atoms, 540 k-points, 73 empty bands, spin-polarised): 13 min on 16 vCPUs (AMD EPYC)."]}}